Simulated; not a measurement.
{"formula": "Th4Si2AsSe", "space_group": "I4/mmm", "property": "optical response and colour of a metal", "method": {"name": "r²SCAN+rVV10", "program": "dft", "known_error": "In our tests on 21 metals, its reflectance near 633 nm missed the measured one by 4 percentage points in the median, but by 19 to 28 in copper, TiN and AuAl₂, and in an earlier test by 38 in VN."}, "notes": ["The spectrum is that of independent particles, without local fields or spin–orbit coupling. The free electrons' damping isn't calculated, but taken as 0.1 eV. The transitions between bands are smeared by 0.1 eV, and their lifetimes, which would smooth peaks and dips, are left out.", "A reflectance is a flat surface's at normal incidence, and the colour is that of its mirror reflection in daylight. They and ε are means over polarisations. The film is free-standing and has that mean ε, and the sunlight is AM1.5G. The sphere is far smaller than the wavelength, and a value for a range is a mean over photon energy.", "The lowest plasmon is taken as the first energy at which ε₁ rises through zero with an ε₂ under 2, or under 5 if that zero is sharp. The strongest peak of energy loss can lie far higher. Over 8 eV ε₁ often grazes zero, so the plasmon can be many eV wide, and another zero could have counted. Its energy hasn't been tested against measurement."], "structure": {"cell": {"a": 6.002, "c": 11.989}, "sites": [["Th", "4c", 0, 0.5, 0], ["Th", "4e", 0, 0, 0.2468], ["Si", "4d", 0, 0.5, 0.25], ["As", "2a", 0, 0, 0], ["Se", "2b", 0, 0, 0.5]], "relaxed_in": "r²SCAN+rVV10", "starting_structure": "a calculated one from the Alexandria database"}, "values": {"unscreened_plasma_energy_of_free_electrons_eV": 4.3, "polarisation_of_plasmon_and_onset": "none, as they are those of the mean ε", "lowest_plasmon_eV": 14.37, "interband_onset_eV": null, "reflectance_percent": {"450 nm": 40, "550 nm": 38, "633 nm": 39, "650 nm": 39}, "permittivity_at_633_nm": {"ε1": 5.6, "ε2": 12}, "interband_ε2": {"0.5 eV": 32, "0.75 eV": 15, "1 eV": 7.2, "1.25 eV": 6.6, "1.5 eV": 7.9, "2 eV": 11, "3 eV": 13, "5 eV": 7.2}, "colour_CIELAB": {"L*": 68, "a*": 3, "b*": -2, "C*": 3}, "sunlight_absorbed_by_an_opaque_piece_percent": 54, "daylight_through_a_10_nm_film_percent": 38, "width_of_hyperbolic_range_eV": 0.0, "absorption_of_a_small_sphere_in_water_um2_per_um3": {"400 to 700 nm": 14, "700 to 1350 nm": 11}, "mean_interband_ε2_from_800_to_2500_nm": 12}, "ground_state": {"method": "r²SCAN+rVV10", "program": "dft", "energy_above_hull_meV_per_atom": 7, "magnetic_order": "none"}, "notes_on_the_results": {"notes": ["The free electrons' plasma energy is 4.30 eV (4.3 across c and 4.4 along c). The mean ε₁ first rises through zero at 1.27 eV, but with an ε₂ of 7.6 that is too damped to count as a plasmon. The lowest zero that is sharp, or has little loss, is the plasmon at 14.37 eV.", "Up to 8 eV, the mean ε₂ of the transitions between bands has local peaks of 13 at 3.0 eV and 12 at 6.3 eV. It is already over 1 at 0.3 eV, the lowest energy that is looked at, so no onset is given. A clear window, in which it stays under 1 just above the plasmon, is looked for only where the plasmon lies under 5 eV.", "Between 0.5 and 5 eV, a small sphere of it in water absorbs with its most prominent peak at 4.52 eV, where its cross-section for each volume is 48 μm² per μm³ and ε is 0.81 + 6.3i for the polarisation that absorbs most. The sphere's plasmon needs ε₁ near −3.5 and a small ε₂.", "From 3.72 eV to 3.89 eV, ε₁ is negative for one polarisation and positive for another. But to count as hyperbolic it has to be larger in size than ε₂ in both, and no such range is 0.05 eV wide. Within that stretch it comes nearest at 3.80 eV, where ε is 1.3 + 9.1i across c and −0.66 + 9.6i along c."]}, "run_times": {"this_property": ["r²SCAN+rVV10 single point with independent-particle optics (8 atoms, 245 k-points, 154 bands, k·p interpolation between the k-points): 1.9 min on 4 vCPUs (Intel Xeon)."]}}